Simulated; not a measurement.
{"fragment": "SiH3SiH2SiH2", "formula": "Si3H7", "covered_by": "(Cp)*, 7 in the cell, or 3.9 a nm²", "abbreviations": {"Cp": "cyclopentadienyl, C5H5"}, "face": "C54-TiSi₂(111)", "about": "Part of a network of reactions for the thermal atomic layer deposition of TiSi2 on itself. The slab was cut from the crystal at rev-vdW-DF2's lattice (a = 4.805, b = 8.267, c = 8.541 Å), and is 6.9 Å thick, with its lowest 42% of atoms held and Si outermost. In rev-vdW-DF2 it had the lowest surface energy of 26 endings of 9 low-index faces that aren't polar, each in its smallest cell, at chemical potentials midway between those of the film's equilibria with its two neighbouring solids. In rev-vdW-DF2's tests of this slab with Cl, CO and an adatom, a finer k-mesh than the energies' moved an energy of adsorption by up to 0.01 eV (1.1%), a wider cell (where the site was the same) by 0.006 eV (0.5%), and more held layers by 0.04 eV (3.5%), where the percentages are of those energies' mean size. The film is taken to be this form of the crystal, though it may grow in another, or be amorphous.", "method": "Plane-wave PAW DFT in our DFT code. rev-vdW-DF2 made the structures and vibrations, from starts that learned potentials proposed, and r²SCAN+rVV10, optB88-vdW and RPBE are single points on those structures. optB88-vdW is close kin to rev-vdW-DF2, so their agreement shows little. RPBE has no dispersion, so it binds large fragments too weakly, to the slab and to each other. A star marks what is adsorbed. Energies are electronic, with no zero-point energy unless they say so. PET-MAD ran with D3 dispersion. The slab is Ti32Si64, with its lowest 40 atoms held, in a cell of 1.82 nm² by 27.5 Å, with a dipole correction. Its k-mesh is 2×2 shifted for structures and 2×2 shifted for energies, which are extrapolated from a Gaussian smearing of 0.2 eV. Each energy had a search for lower electronic states. rev-vdW-DF2's also tested for a magnet, and the other methods have spin only where it found one. In a bond or a structure the slab's atoms are marked (s) and the layer's (l), and z is from the slab's highest atom under the layer alone. Atoms count as bonded within 1.22 times the sum of their covalent radii plus 0.1 Å, and hollows of different stacking aren't told apart. Wavenumbers are with the slab held still, so by the reduced mass the stretch of a bond to one of its atoms is too low, by up to about half where that atom is much the lighter. The layer is held still too, so the stretch of a heavy atom's bond to one of its light atoms can be several times too low. The layer's copies are spectators, and whatever the equation names is added to them. Every structure has that same count, which stay whole on the slab but are arranged anew, and its energy is taken against the layer alone, as its own search arranged it, which needn't be the lowest way. What is added can squeeze the spectators into the rest of a small cell, which can cost more than on a wide face at this coverage. Only a metal atom that is added, bare or in a complex, may bond to spectators, and not if one of its ligands is their like. Any other bond to one counts as another species, and so as another step. Whether such a layer would form, or last at a process's temperature, isn't tested here.", "the_layer_alone_in_rev-vdW-DF2": {"copies_by_their_bonds": {"C to 1 Si": 6, "C to 1 Si and 1 Ti; H to 1 Ti": 1}}, "known_errors": ["Against 9 binding energies of H, O and small molecules on Ru, Rh and Ir, derived from measurements, the mean absolute error was 0.33 eV (29% of the mean size) in rev-vdW-DF2, 0.49 (43%) in r²SCAN+rVV10, 0.33 (29%) in optB88-vdW and 0.29 (25%) in RPBE. In rev-vdW-DF2, all of them were too strong. RPBE's error is mostly that of NH₃ and two alkanes, which it binds too weakly or not at all. In rev-vdW-DF2, 7 differences between them of over 0.2 eV (0.61 on average) were 25% off, and 100% had the right sign. So rev-vdW-DF2 missed our pass mark (0.2 eV and 25%, with differences under 50% off and 85% right in sign). Trends between faces are barely tested. No measured case had a halogen, a precursor or a large ligand, or was on Mo or a compound.", "That check is of clean faces. Among spectators only two values were checked, water's binding among O on Ru and CO's barrier to burning among O on Rh (with 0.44 of a layer, against the measured 0.5), and the mean absolute error was 0.18 eV (20% of the mean size) in rev-vdW-DF2, 0.33 (37%) in r²SCAN+rVV10, 0.18 (21%) in optB88-vdW and 0.27 (30%) in RPBE. These are too few for a pass.", "A lower arrangement may exist. A fragment that is no step's reactant has seldom had such a start.", "Of 161 random states and tops on covered faces, a search twice as long from another seed found one lower by over 0.1 eV for 29 (18%), by 1.12 eV at most, and only a higher one for 25. It found one for 1 of the 2 that had none.", "In 14 random cases with no spin in the narrower cells, VASP's r²SCAN+rVV10 gave the saddles' heights over their two ends within 0.008 eV of this program's on average (1.0% of their mean size), and 0.04 eV at worst."], "search": "The learned potential PET-MAD relaxed 72 starts, and then 48 changes to the lowest. Some were set aside, as a spectator rose out of contact with the slab (22 starts); it bonded to a spectator (12 starts); two spectators came within bonding distance (3 starts); it broke up (3 starts); one of the slab's atoms left its site (2 starts). Another learned potential relaxed the lowest again. DFT relaxed 4 of the proposed structures.", "reaction": "3 SiH4(g) → SiH3SiH2SiH2* + 2.5 H2(g)", "its_energy_eV": {"covered": {"rev-vdW-DF2": 0.32, "r²SCAN+rVV10": 0.34, "optB88-vdW": 0.27, "RPBE": 1.51, "range": "1.24 eV, 203% of their mean size (0.07 eV without RPBE)", "signs": "agree"}, "clean": {"rev-vdW-DF2": -0.8, "r²SCAN+rVV10": -0.8, "optB88-vdW": -0.6, "RPBE": 0.43}}, "rise_from_the_clean_face_eV": {"rev-vdW-DF2": 1.12, "r²SCAN+rVV10": 1.14, "optB88-vdW": 0.87, "RPBE": 1.08, "range": "0.27 eV, 26% of their mean size (0.27 eV without RPBE)", "signs": "agree"}, "in_rev-vdW-DF2": {"bonded": "Si to 1 Si and 1 Ti; H to 1 Ti", "bonded_on_the_clean_face": "Si to 1 Si and 1 Ti; Si to 1 Ti; H to 1 Si and 1 Ti", "bonds_to_the_slab_Å": {"Si1–Si(s)": [2.29], "Si1–Ti(s)": [2.92], "H2–Ti(s)": [1.96]}, "own_bonds_Å": {"Si1–H2": 1.59, "Si1–H3": 1.5, "Si1–Si4": 2.37, "Si4–H5": 1.5, "Si4–H6": 1.5, "Si4–Si7": 2.35, "Si7–H8": 1.5, "Si7–H9": 1.49, "Si7–H10": 1.49}, "bader_charge_e": -0.08, "bader_charges_e": {"Si1": 1.09, "Si4": 1.33, "Si7": 1.96}, "work_function_eV": {"the_layer_alone": 4.3, "with_it": 4.22}, "wavenumbers_cm-1": "51 64 79 96 108 136 183 305 368 397 433 449 483 507 639 664 697 758 841 887 915 921 1174 1551 2096 2128 2142 2145 2153 2164", "to_the_nearest_spectators_Å": ["H3–H(l) 2.27", "Si4–H(l) 3.04", "H6–C(l) 3.21"], "structure_Å": "Si1 0.00 0.00 1.48; H2 -1.09 -0.91 0.77; H3 -0.77 1.21 1.91; Si4 0.89 -0.94 3.47; H5 0.41 -2.32 3.78; H6 2.38 -0.94 3.35; Si7 0.25 0.55 5.17; H8 0.72 1.93 4.82; H9 -1.23 0.57 5.32; H10 0.88 0.15 6.47; Ti(s) -0.98 -0.73 -1.18; Si(s) 1.44 0.50 -0.23; H(l) 0.09 3.24 2.40; H(l) 0.81 -3.54 1.89; C(l) 5.26 0.03 2.32"}, "notes": ["Some of the clean face's values are from a cell of another width."], "doubts": ["Some of these results are doubtful; see the notes after them."], "notes_on_the_results": {"doubts": ["In rev-vdW-DF2 1 of 4 starts of SiH3SiH2SiH2* didn't stay as they were. The lowest of those moved an atom of the surface by 1.8 Å, 0.32 eV above the given state."]}, "run_times": ["a search for a fragment's layers with the learned potential PET-MAD (216 atoms): 9,488 s on 16 vCPUs (AMD EPYC).", "anneals by molecular dynamics, and relaxations with a learned potential, and not DFT (166 atoms): 108 s on one shared H100.", "relaxations with a learned potential, and not DFT, 2 runs (166 to 176 atoms): 3 to 4 s each on one shared H100.", "rev-vdW-DF2 relaxation of a slab in our DFT code, 8 runs (166 to 176 atoms): 356 to 1,022 s each on 16 vCPUs (AMD EPYC, Intel Xeon).", "rev-vdW-DF2 single point on a slab in our DFT code, with a search for lower electronic states, 4 runs (166 to 176 atoms): 188 to 326 s each on 16 vCPUs (AMD EPYC, Intel Xeon).", "a search for a fragment's poses with the learned potential PET-MAD (106 atoms): 703 s on 16 vCPUs (Intel Xeon).", "a search for a fragment's poses among spectators with the learned potential PET-MAD (176 atoms): 1,648 s on 16 vCPUs (AMD EPYC).", "r²SCAN+rVV10 single point on a slab in our DFT code, with a search for lower electronic states, 2 runs (166 to 176 atoms): 295 to 461 s each on 16 vCPUs (Intel Xeon).", "optB88-vdW single point on a slab in our DFT code, with a search for lower electronic states, 2 runs (166 to 176 atoms): 55 to 63 s each on 16 vCPUs (AMD EPYC, Intel Xeon).", "RPBE single point on a slab in our DFT code, with a search for lower electronic states, 2 runs (166 to 176 atoms): 34 to 63 s each on 16 vCPUs (AMD EPYC, Intel Xeon).", "rev-vdW-DF2 force constants of an adsorbate by finite differences in our DFT code, 2 runs (176 atoms): 634 to 879 s each on 16 vCPUs (AMD EPYC)."]}